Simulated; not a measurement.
{"formula": "ZnV3O8", "space_group": "Iba2", "property": "phonon spectrum", "method": {"name": "harmonic phonons by finite displacements in r²SCAN+U", "program": "The DFT code for the forces and phonopy 4.13 for the interpolation, with our own scripts for the force constants and sums", "known_error": "In our tests of r²SCAN on magnetic insulators, mostly with a U, the highest optical frequency at Γ, without any longitudinal shift, was typically 1% from the measured one and at worst 35% (17 crystals), and the entropy, which lacks the spins' part, up to 22% too low (4)."}, "notes": ["The force constants are from frozen waves at 5 distinct wavevectors, on a superlattice that is at least 16 Å across.", "The LO–TO splitting is from Born charges and ε∞ found by perturbation theory with PBEsol+U, on the crystal as relaxed in PBEsol+U, with a U of 2.4 eV on V, so the longitudinal modes and the highest frequency are less sure than the rest.", "The sums over the modes are given whether or not the crystal survives to each temperature, and leave out anharmonicity, thermal expansion and the spins' part.", "An instability between the calculated wavevectors could be missed, as could a weak one to a uniform strain.", "The Debye temperature is that of a Debye spectrum with the same mean frequency, and can lie far from the usual one, which rests on the sound waves.", "The dispersion's lines are in the reciprocal axes of the conventional cell, and run from Γ up to the wave that doubles the primitive cell. A point with * is interpolated, which is least sure for the lowest branches, and can make a real mode imaginary. At ζ = 0 the longitudinal modes have their shift for that direction. Only the lowest and the highest modes are listed, and … stands for the rest.", "Wavevectors q are in the reciprocal axes of the conventional cell. After ≡ comes the shortest equivalent one.", "The remaining notes are on the crystal's structure and ground state.", "r²SCAN+U can choose the wrong magnetic order, or give one to a crystal that really has none.", "A U can give moments to a compound with one d electron that really has none, as it does the metal SrVO₃, and VO₂, whose ions really pair."], "caution": "The crystal's structure or ground state is in some doubt; see the notes after the results.", "values": {"has_imaginary_modes": false, "highest_frequency_cm-1": 1015, "optical_frequencies_at_gamma_cm-1": [69, 79, 83, 103, 107, 109, 111, 116, 119, 119, 125, 130, 131, 135, 136, 136, 146, 147, 154, 160, 165, 165, 165, 169, 172, 173, 176, 182, 183, 185, 185, 187, 193, 195, 201, 210, 213, 213, 216, 216, 218, 219, 227, 231, 241, 245, 252, 254, 256, 259, 259, 262, 265, 269, 273, 277, 280, 281, 300, 302, 305, 307, 307, 309, 312, 318, 318, 324, 326, 339, 341, 349, 353, 355, 356, 357, 359, 363, 365, 368, 368, 372, 384, 385, 385, 395, 401, 403, 405, 409, 412, 412, 419, 420, 421, 425, 427, 430, 431, 446, 454, 484, 493, 494, 496, 510, 513, 523, 551, 620, 634, 636, 640, 677, 702, 775, 784, 787, 787, 806, 812, 815, 841, 845, 860, 862, 873, 876, 891, 894, 896, 907, 924, 953, 963, 964, 967, 969, 981, 994, 1015], "frequencies_at_zone_boundary_cm-1": {"q = (1/2, 1/2, 0)": [44, 62, 64, 79, 80, 84, 97, 101, 103, 109, 114, 118, 118, 127, 128, 132, 136, 139, 143, 146, 150, 152, 154, 162, 165, 168, 169, 172, 175, 180, 182, 185, 186, 187, 192, 192, 194, 200, 203, 208, 213, 214, 217, 226, 227, 230, 232, 241, 242, 243, 252, 254, 255, 259, 269, 271, 275, 278, 282, 286, 286, 292, 299, 300, 310, 313, 316, 318, 320, 323, 326, 329, 336, 341, 342, 346, 351, 352, 356, 358, 361, 363, 369, 374, 377, 383, 383, 395, 397, 405, 406, 408, 410, 411, 416, 418, 419, 420, 428, 430, 433, 436, 444, 446, 485, 487, 495, 500, 511, 512, 528, 553, 622, 643, 659, 671, 684, 690, 780, 780, 786, 790, 810, 823, 844, 844, 852, 852, 866, 870, 881, 893, 897, 899, 909, 916, 951, 959, 969, 978, 985, 986, 1007, 1009], "q = (0, 0, 1) ≡ (0, 1, 0)": [52, 53, 55, 72, 85, 85, 90, 100, 100, 111, 111, 116, 120, 131, 133, 141, 145, 146, 151, 152, 152, 155, 159, 160, 164, 167, 173, 176, 180, 181, 182, 182, 182, 188, 191, 192, 193, 195, 197, 207, 213, 222, 222, 224, 224, 226, 231, 241, 247, 251, 251, 258, 259, 259, 262, 269, 273, 274, 280, 286, 286, 294, 295, 301, 302, 311, 316, 320, 320, 324, 326, 333, 334, 336, 345, 350, 350, 353, 354, 363, 365, 366, 370, 373, 379, 381, 387, 391, 394, 395, 401, 406, 409, 410, 411, 419, 423, 428, 429, 433, 433, 436, 443, 456, 481, 493, 495, 502, 509, 510, 518, 535, 620, 648, 654, 667, 692, 744, 776, 778, 787, 787, 809, 821, 828, 847, 853, 859, 870, 884, 888, 889, 890, 894, 897, 925, 951, 960, 963, 971, 992, 997, 1000, 1004], "q = (0, 1/2, 1/2)": [67, 67, 75, 75, 94, 94, 98, 98, 110, 110, 119, 119, 124, 124, 134, 134, 139, 139, 143, 143, 148, 148, 158, 158, 162, 162, 168, 168, 176, 176, 178, 178, 187, 187, 196, 196, 203, 203, 208, 208, 215, 215, 220, 220, 232, 232, 237, 237, 244, 244, 251, 251, 259, 259, 264, 264, 283, 283, 285, 285, 289, 289, 298, 298, 304, 304, 313, 313, 316, 316, 325, 325, 339, 339, 346, 346, 353, 353, 357, 357, 369, 369, 373, 373, 378, 378, 389, 389, 391, 391, 399, 399, 410, 410, 416, 416, 423, 423, 428, 428, 433, 433, 446, 446, 494, 494, 501, 501, 512, 512, 532, 532, 635, 635, 655, 655, 687, 687, 780, 780, 793, 793, 817, 817, 835, 835, 854, 854, 877, 877, 885, 885, 894, 894, 922, 922, 958, 958, 968, 968, 991, 991, 1010, 1010], "q = (1/2, 0, 1/2)": [73, 73, 84, 84, 90, 90, 99, 99, 104, 104, 119, 119, 127, 127, 131, 131, 137, 137, 148, 148, 151, 151, 156, 156, 162, 162, 167, 167, 174, 174, 180, 180, 188, 188, 194, 194, 200, 200, 208, 208, 213, 213, 225, 225, 233, 233, 241, 241, 244, 244, 253, 253, 259, 259, 267, 267, 271, 271, 280, 280, 289, 289, 295, 295, 305, 305, 311, 311, 325, 325, 330, 330, 338, 338, 345, 345, 352, 352, 357, 357, 365, 365, 369, 369, 385, 385, 389, 389, 393, 393, 401, 401, 409, 409, 414, 414, 424, 424, 429, 429, 436, 436, 441, 441, 494, 494, 498, 498, 511, 511, 539, 539, 626, 626, 659, 659, 687, 687, 782, 782, 800, 800, 805, 805, 844, 844, 850, 850, 878, 878, 883, 883, 903, 903, 906, 906, 954, 954, 974, 974, 999, 999, 1004, 1004]}, "dispersion_cm-1": {"(ζ, 0, 0)": {"ζ = 0": [0, 0, 0, 70, 79, 83, 103, 108, 109, 111, 116, 119, 119, 125, 130, 131, 135, "…", 967, 981, 994, 997, 1015], "ζ = 1/2*": [44, 53, 65, 82, 83, 91, 95, 97, 104, 104, 114, 115, 121, 123, 129, "…", 973, 984, 999, 1002, 1010], "ζ = 1": [52, 53, 55, 72, 85, 85, 90, 100, 100, 111, 111, 116, 120, 131, 133, 141, "…", 971, 992, 997, 1000, 1004]}, "(0, ζ, 0)": {"ζ = 0": [0, 0, 0, 69, 79, 83, 103, 107, 109, 111, 116, 119, 119, 126, 130, 131, 135, "…", 969, 977, 981, 1000, 1015], "ζ = 1/2*": [36, 37, 59, 70, 77, 92, 94, 101, 104, 110, 112, 114, 116, 128, 132, "…", 970, 984, 988, 999, 1013], "ζ = 1": [52, 53, 55, 72, 85, 85, 90, 100, 100, 111, 111, 116, 120, 131, 133, 141, "…", 971, 992, 997, 1000, 1004]}, "(0, 0, ζ)": {"ζ = 0": [0, 0, 0, 69, 79, 84, 103, 107, 109, 111, 116, 119, 119, 125, 130, 132, 135, "…", 967, 969, 994, 1007, 1015], "ζ = 1/2*": [62, 69, 79, 86, 87, 91, 98, 102, 110, 110, 112, 119, 127, 129, 131, "…", 967, 987, 998, 1009, 1010], "ζ = 1": [52, 53, 55, 72, 85, 85, 90, 100, 100, 111, 111, 116, 120, 131, 133, 141, "…", 971, 992, 997, 1000, 1004]}}, "density_of_states": {"bin_width_cm-1": 100, "percent_of_modes": [5, 20, 18, 19, 12, 3, 4, 3, 8, 6, 1]}, "mean_frequency_cm-1": 404, "mean_frequency_by_element_cm-1": {"Zn": 166, "V": 376, "O": 443}, "debye_temperature_of_the_mean_frequency_K": 774, "widest_gap_cm-1": 46, "branch_groups": [{"branches": 104, "range_cm-1": [0, 456], "kinetic_energy_percent": {"O": 62, "V": 27, "Zn": 11}}, {"branches": 8, "range_cm-1": [481, 573], "kinetic_energy_percent": {"O": 85, "V": 15}}, {"branches": 6, "range_cm-1": [619, 748], "kinetic_energy_percent": {"O": 78, "V": 22}}, {"branches": 18, "range_cm-1": [775, 933], "kinetic_energy_percent": {"O": 77, "V": 22}}, {"branches": 8, "range_cm-1": [949, 1015], "kinetic_energy_percent": {"O": 79, "V": 20}}], "zero_point_energy_meV_per_atom": 75.1, "vibrational_free_energy_meV_per_atom": {"50 K": 75, "100 K": 74, "200 K": 65, "298 K": 50, "600 K": -32, "1000 K": -194}, "vibrational_entropy_J_per_K_mol_atoms": {"50 K": 1.0, "100 K": 4.2, "200 K": 11.8, "298 K": 18.3, "600 K": 32.7, "1000 K": 44.6}, "isochoric_heat_capacity_J_per_K_mol_atoms": {"50 K": 2.4, "100 K": 7.4, "200 K": 14.4, "298 K": 18.1, "600 K": 22.5, "1000 K": 24.0}, "isochoric_specific_heat_at_298_K_J_per_g_K": 0.628, "mean_on_site_force_constant_N_per_m": {"Zn": 131, "V": 622, "O": 253}, "rms_displacement_along_one_axis_at_298_K_Å": {"Zn": 0.086, "V": 0.069, "O": 0.098}, "rms_displacement_along_one_axis_at_0_K_Å": {"Zn": 0.043, "V": 0.038, "O": 0.06}, "rms_displacement_by_axis_at_298_K_Å": {"Zn": {"a": 0.084, "b": 0.092, "c": 0.083}, "V": {"a": 0.069, "b": 0.066, "c": 0.07}, "O": {"a": 0.097, "b": 0.094, "c": 0.104}}}, "structure": {"cell": {"a": 9.831, "b": 14.295, "c": 8.417}, "sites": [["Zn", "8c", 0.1723, 0.1561, 0], ["V", "8c", 0.0561, 0.298, 0.6943], ["V", "8c", 0.1591, 0.1505, 0.3836], ["V", "8c", 0.1677, 0.4777, 0.1891], ["O", "8c", 0.0105, 0.1103, 0.4357], ["O", "8c", 0.018, 0.4203, 0.6838], ["O", "8c", 0.0876, 0.2334, 0.2044], ["O", "8c", 0.1449, 0.2624, 0.5316], ["O", "8c", 0.1509, 0.2732, 0.8566], ["O", "8c", 0.2277, 0.4229, 0.0293], ["O", "8c", 0.2247, 0.0814, 0.1997], ["O", "8c", 0.2173, 0.4199, 0.3454]], "relaxed_in": "r²SCAN+U (U = 1 eV on V)", "starting_structure": "a measured one from the Crystallography Open Database"}, "ground_state": {"method": "r²SCAN+U", "program": "dft", "energy_above_hull_meV_per_atom": 0, "magnetic_order": "ferromagnetic", "kind_of_order_is_decided_in_this_method": false}, "notes_on_the_results": {"notes": ["The optical frequencies at Γ are without the shift of the longitudinal modes, which takes none above the highest.", "The zone's boundary is listed only where a wave doubles the cell. The softest mode there has 64% of its kinetic energy on O, 25% on V and 11% on Zn. O moves furthest.", "The forces are those of its calculated ferromagnetic order at 0 K.", "The remaining notes are on the crystal's structure and ground state.", "The magnetic order is undecided, since the lowest states are too close to rank with confidence.", "The gap depends on the order: in r²SCAN+U and on the same k-points, another state, with opposed spins and no net moment, has a gap that is 0.06 eV wider."]}, "run_times": {"this_property": ["r²SCAN+U single point, 325 runs (spin-polarised): from 68 s (48 atoms, 4×4×4 k-mesh) to 12 min (96 atoms, 32 k-points) on 16 vCPUs, summing to 28 h.", "PBEsol+U single point, 2 runs (48 atoms, 16 k-points, spin-polarised): 29 to 33 s each on 4 vCPUs (AMD EPYC).", "PBEsol+U single point (48 atoms, 72 k-points, spin-polarised): 46 s on 16 vCPUs (AMD EPYC).", "PBEsol+U search for the lowest filling of the orbitals (48 atoms, 9 k-points, spin-polarised, light settings): 45 s on 4 vCPUs (AMD EPYC).", "PBEsol+U relaxation (48 atoms, 16 k-points, spin-polarised, 7 steps): 39 s on 16 vCPUs (AMD EPYC).", "PBEsol+U single point with band energies, 2 runs (48 atoms, 72 k-points, spin-polarised): 76 s (bands at 20 k-points) and 99 s (bands at 57 k-points) on 16 vCPUs (AMD EPYC).", "PBEsol+U DFPT permittivity and Born charges with their ground state (48 atoms, 48 k-points, 4×4×4 k-mesh for the field's response in a reduced basis, spin-polarised): 13 min on one H100 GPU.", "phonopy, phonon spectrum and thermal properties from given force constants (48 atoms): 19 s on 4 vCPUs (AMD EPYC).", "phonopy, phonon density of states from given force constants (48 atoms): 8 s on 4 vCPUs (AMD EPYC).", "phonopy, phonon dispersion from given force constants (48 atoms): 2 s on 4 vCPUs (AMD EPYC).", "Together these used 450 vCPU-hours and 13 min of an H100."]}}